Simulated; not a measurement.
{"formula": "CeCdCl6", "space_group": "C2/m", "property": "refractive index and optical absorption", "method": {"name": "r²SCAN+rVV10 by independent particles, moved to HSE06's gap, without excitons, local fields, phonons or spin–orbit coupling", "program": "dft", "known_error": "In our tests on 54 crystals with direct gaps over 1.2 eV, it missed the refractive index measured below the gap by 3% on average, while Abbe numbers were about a quarter too high, and absorption near the edge was often only half the measured."}, "notes": ["Local fields would lower the index and the absorption most for light polarised perpendicular to its layers. In our tests on four layered semiconductors, that index less the one within the layers was 0.2 to 0.6 too high, so a large birefringence may be half the real one, and a small one many times too small or of the wrong sign. r²SCAN+rVV10 misplaces the f levels of Ce, so the transitions from or to them are unreliable.", "The onsets share the error of HSE06's gap. In our three tests on gaps that end in an empty f level, HSE06 without spin–orbit coupling lay 0 to 1.1 eV above the measured optical gap.", "Coordinates of k are in the reciprocal axes of the conventional cell.", "The remaining notes are on the crystal's structure and ground state.", "The gap of a halide in r²SCAN+rVV10 is typically 25 to 35% too narrow, by our tests."], "caution": "Some of these results are doubtful; see the notes after them.", "values": {"refractive_index_at_long_wavelengths": 1.94, "electronic_permittivity": 3.75, "refractive_index_at_589_nm": 2.04, "refractive_index_at_589_nm_by_polarisation": {"along b": 1.97, "at 50° from c": 2.06, "at 33° from a": 2.09}, "birefringence_at_long_wavelengths": 0.086, "birefringence_at_589_nm": 0.117, "abbe_number": 9.1, "onset_of_direct_absorption_at_1_per_μm_eV": 3.01, "onset_above_band_gap_eV": 0.17, "onset_of_direct_absorption_at_10_per_μm_eV": 3.11, "direct_absorption_at_589_nm_per_μm": 0, "efficiency_of_an_ideal_solar_cell_0.5_μm_thick_by_direct_absorption_percent": 4.4}, "structure": {"cell": {"a": 6.506, "b": 10.953, "c": 6.502, "beta": 107.71}, "sites": [["Ce", "2a", 0, 0, 0], ["Cd", "2d", 0, 0.5, 0.5], ["Cl", "4i", 0.2487, 0, 0.7532], ["Cl", "8j", 0.2478, 0.3355, 0.7465]], "relaxed_in": "r²SCAN+rVV10", "starting_structure": "a calculated one from the Alexandria database"}, "ground_state": {"method": "r²SCAN+rVV10", "program": "dft", "energy_above_hull_meV_per_atom": 54, "magnetic_order": "none"}, "notes_on_the_results": {"notes": ["Every transition is moved up by 1.28 eV, which makes the least direct gap 2.87 eV, as in HSE06. The band gap in HSE06 is 2.85 eV, and without phonons nothing is absorbed between the two.", "The transition across r²SCAN+rVV10's least direct gap, at the zone-boundary point k = (0, 1, 0), is forbidden or nearly so: its Kane energy 2|p|²/m is under 0.01 eV. No transition at that point up to 3.0 eV higher has a mean Kane energy of 1 eV.", "The polarisations' onsets lie close together: their spread, from where one reaches 1 per μm to where all do, is 0.05 eV.", "Up to 10 eV, the mean ε₂, smoothed by 0.1 eV, has peaks of 2.9 at 3.3 eV, 1.9 at 4.5 eV and 5.4 at 7.6 eV.", "Sunlight (AM1.5G) offers 2.8 mA/cm² above the band gap of 2.85 eV, of which a film 500 nm thick on a mirror, with no reflection at its front, absorbs 1.9. With only the radiative loss of a perfect absorber with that gap, a film's efficiency would be 4.4%.", "Spin–orbit coupling, which is left out, narrows the band gap by 0.09 eV, and may move the onsets by as much."]}, "run_times": {"this_property": ["HSE06 single point with band energies (8 atoms, 45 k-points, bands at 7 k-points): 76 s on 16 vCPUs (Intel Xeon).", "r²SCAN+rVV10 single point with independent-particle optics (8 atoms, 84 k-points, 89 bands, k·p interpolation between the k-points): 75 s on 4 vCPUs (Intel Xeon).", "r²SCAN+rVV10 single point with independent-particle optics (8 atoms, 84 k-points, 1 k-point for the optics, 28 empty bands): 40 s on 4 vCPUs (Intel Xeon).", "Together these used 28 vCPU-minutes."]}}